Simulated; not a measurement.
{"formula": "KPuVCl6", "space_group": "P-31c", "property": "magnetic ground state among collinear orders", "method": {"name": "r²SCAN+U+rVV10 (U = 1 eV on V)", "program": "dft", "known_error": "On oxides and halides with a U in our tests, it told rightly whether a magnet has a net moment or is an antiferromagnet in 158 of 184, missed measured ordered moments by 0.3 μB on average, and gave an order to 10 of 11 that really have none."}, "notes": ["The moments are spins alone, and a site's is that within a sphere whose radius is about 0.4 of its atom's shortest bond.", "The values with spin–orbit coupling rest on a further run, with no atom moved and the spins started along c. All the others leave it out. A small change in an actinide's spin doesn't show that the coupling matters little.", "A partly filled 5f shell has several states in r²SCAN, and a calculation can end in one that is up to 0.1 eV per atom above the lowest, with another gap and another ranking of the magnetic orders.", "The moments on plutonium are the spins alone, without the orbital moment, which opposes the spin and is usually as large or larger. The real moments on plutonium, and their order, may be quite different, or they may vanish. With five 5f electrons plutonium's real moment is about 1 μB at most, and with six it is zero, so a larger spin here doesn't mean a larger real moment.", "r²SCAN puts the filled 5f levels of plutonium too high and the empty ones too low, so the real gap may be much wider than r²SCAN's, as it was by 1.5 to 2 eV in our tests of three dioxides.", "With spin–orbit coupling a gap in r²SCAN+U+rVV10 is usually too narrow, so it needn't be nearer the real one than the gap without."], "caution": "Some of these results are doubtful; see the notes after them.", "structure": {"cell": {"a": 6.785, "c": 13.117}, "sites": [["K", "2b", 0, 0, 0], ["Pu", "2c", "1/3", "2/3", 0.25], ["V", "2d", "2/3", "1/3", 0.25], ["Cl", "12i", 0.0256, 0.3771, 0.6384]], "relaxed_in": "r²SCAN+U+rVV10 (U = 1 eV on V)", "starting_structure": "a calculated one from the Alexandria database"}, "values": {"magnetic_order": "ferromagnetic", "kind_of_order_is_decided_in_this_method": false, "net_moment_μB_per_formula_unit": 8.0, "magnetisation_T": 0.36, "site_moments_μB": {"Pu": 4.73, "V": 2.49}, "with_spin_orbit": {"sizes_of_spin_moments_μB": {"Pu": 4.57, "V": 2.49}, "net_spin_moment_μB_per_formula_unit": 7.85}, "without_it_on_the_same_k_points": {"sizes_of_spin_moments_μB": {"Pu": 4.73, "V": 2.49}, "net_spin_moment_μB_per_formula_unit": 8.0}, "list_of_orders_from_another_structure_or_filling": [{"order": "spins opposed in 1/3 of the Pu–V pairs at 3.86 Å and all at 6.75 Å", "energy_meV_per_magnetic_atom": -32}, {"order": "spins opposed in 1/3 of the Pu–V pairs at 3.86 Å and half at 6.75 Å", "energy_meV_per_magnetic_atom": -31}, {"order": "spins opposed in 1/3 of the Pu–V pairs at 3.86 Å and none at 6.75 Å", "energy_meV_per_magnetic_atom": -31}, {"order": "spins opposed in 2/3 of the Pu–V pairs at 3.86 Å and none at 6.75 Å", "energy_meV_per_magnetic_atom": -25}, {"order": "parallel spins", "energy_meV_per_magnetic_atom": 0}, {"order": "spins opposed in all of the Pu–V pairs at 3.86 Å and none at 6.75 Å", "energy_meV_per_magnetic_atom": 112}, {"order": "Pu opposed to V (spins opposed in all of the Pu–V pairs at 3.86 Å and all at 6.75 Å)", "energy_meV_per_magnetic_atom": 112}]}, "ground_state": {"method": "r²SCAN+U+rVV10", "program": "dft", "energy_above_hull_meV_per_atom": 53}, "notes_on_the_results": {"notes": ["By their coarse meshes of k-points, the list's energies can be several meV off.", "The magnetic order is undecided, since the lowest states are too close to rank with confidence. One of them has a net moment of 5.0 μB per formula unit, and the values are for another.", "This is the lowest state found from 13 collinear starts. The list's distances and energies, per Pu or V atom, are from rougher runs with fewer k-points, on the structure to which parallel spins first relaxed. With the two compared states relaxed and with the full k-points, the best other state (spins opposed in half of the pairs at 3.86 Å and half at 6.75 Å) lies within 0.1 meV per Pu or V atom of it. The gap depends on the order: in r²SCAN+U+rVV10 and on the same k-points, another state, with a net moment of 5.0 μB per formula unit, has a gap that is 0.09 eV narrower. The list leaves out further states, from −25 up. In the list, the state at +112 is a metal.", "Parallel spins gain 46 meV per Pu or V atom by a distortion that changes the crystal's symmetry, to which an opposed order led, and the comparison allows for that. Much of that gain may come from another filling of the f orbitals, and not from the atoms' moves.", "A distortion to a lower symmetry shifts atoms by up to 0.02 Å, which is averaged out in the structure that is given. Before that averaging, Pu has 6 Cl (4 at 2.72 and 2 at 2.75 Å).", "The list is from before parallel spins gained 46 meV per Pu or V atom, so its differences hold much of that gain, and aren't couplings of the spins."]}}